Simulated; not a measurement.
{"formula": "ScRhCuAl", "space_group": "F-43m", "property": "relaxed structure and formation energy", "method": {"name": "r²SCAN", "program": "dft", "known_error": "On alloys and other crystals with few anions or none in our tests, it missed measured formation enthalpies by 0.05 eV per atom and volumes by 1.5% on average. Its competing phases and elements may have used any of our builds. Put on one zero, their energies agreed within 0.13 meV per atom in nine of ten, but about one magnetic run in fifty ended in another state."}, "notes": ["A learned potential took the relaxation's first steps, and DFT finished it. No distortion of lower symmetry was looked for, except any that an order of spins or orbitals brings, so the crystal may be unstable against one.", "The hull is built from a list of measured and predicted phases of these elements, in the same method. Most of those were relaxed by a learned potential and then loosely by DFT, which in a few left the potential's cell as it was.", "In our tests the cohesive energies of 22 transition metals missed by 0.4 eV per atom on average, and a compound carries its elements' errors in proportion.", "The states at the Fermi level are averaged over about 0.1 eV.", "The formation energy is relative to hcp Sc (ferromagnetic in r²SCAN, unlike the real metal; the moments lower that metal by about 40 meV per Sc atom), fcc Rh, fcc Cu and fcc Al.", "Our list of phases has no other structure of this formula, so none was compared."], "structure": {"cell": {"a": 6.195}, "sites": [["Sc", "4a", 0, 0, 0], ["Rh", "4c", 0.25, 0.25, 0.25], ["Cu", "4d", 0.75, 0.75, 0.75], ["Al", "4b", 0.5, 0.5, 0.5]], "relaxed_in": "r²SCAN", "before_relaxation": {"source": "a calculated one from the Open Quantum Materials Database", "space_group": "F-43m", "cell": {"a": 6.254}, "sites": [["Sc", "4a", 0, 0, 0], ["Rh", "4c", 0.25, 0.25, 0.25], ["Cu", "4d", 0.75, 0.75, 0.75], ["Al", "4b", 0.5, 0.5, 0.5]]}}, "values": {"formation_energy_eV_per_atom": -0.715, "energy_above_hull_meV_per_atom": 83, "cohesive_energy_eV_per_atom": 4.95, "band_gap_eV": 0.0, "states_at_fermi_level_per_eV_per_atom": 0.52, "unenhanced_sommerfeld_coefficient_mJ_per_K2_per_mol_of_atoms": 1.23, "density_g_per_cm3": 6.66, "volume_Å3_per_atom": 14.86, "magnetic_order": "none", "dimensions_of_bonding": 3, "is_polar": false, "nearest_neighbours_Å": {"Rh–Al": 2.68, "Sc–Cu": 2.68, "Sc–Rh": 2.68}, "neighbours": {"Sc": "4 Rh at 2.68 Å, 4 Cu at 2.68 Å and 6 Al at 3.10 Å", "Rh": "4 Sc at 2.68 Å, 4 Al at 2.68 Å and 6 Cu at 3.10 Å", "Cu": "4 Sc at 2.68 Å, 4 Al at 2.68 Å and 6 Rh at 3.10 Å", "Al": "4 Rh at 2.68 Å, 4 Cu at 2.68 Å and 6 Sc at 3.10 Å"}, "lowest_mixture_of_other_formulas": [{"formula": "ScCu2Al", "space_group": "Fm-3m", "share_of_atoms": 0.5, "formation_energy_eV_per_atom": -0.435, "structure_is_from": "the Materials Project"}, {"formula": "ScRh2Al", "space_group": "Fm-3m", "share_of_atoms": 0.5, "formation_energy_eV_per_atom": -1.161, "structure_is_from": "the Materials Project"}], "energy_above_that_mixture_meV_per_atom": 83}, "notes_on_the_results": {"notes": ["No lower state came from starting with parallel or opposed spins."]}, "run_times": {"relaxation_and_ground_state": ["The learned potential PET-MAD, first guess at the structure, which DFT may not use (4 atoms): 12 s on 4 vCPUs (AMD EPYC).", "r²SCAN single point, 7 runs: from 4 s (4 atoms, 8×8×8 k-mesh, light settings) to 13 s (8 atoms, 256 k-points, spin-polarised, light settings) on 4 vCPUs, summing to 58 s.", "r²SCAN relaxation, 2 runs (4 atoms): 10 s (9×9×9 k-mesh, 5 steps) and 21 s (15×15×15 k-mesh, 4 steps) on 4 vCPUs (Intel Xeon).", "r²SCAN single point with band energies (4 atoms, 9×9×9 k-mesh, bands at 132 k-points): 8 s on 4 vCPUs (AMD EPYC).", "Together these used 7.3 vCPU-minutes."]}}